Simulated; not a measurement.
{"material": "amorphous SiO₂/largely crystalline HfO₂ with an oxide layer of Cs", "family": "dipole layers between amorphous silica and largely crystalline hafnia", "design": {"dopant": "Cs", "codopant": null, "share": 50}, "added_cations_1e14_per_cm2": {"Cs": 7.26}, "method": "Learned potentials made this structure. NEP89 quenched the two films, and PET-MAD relaxed them, and then, with every mass set to 25 u, melted the middle of the stack at 5000 K, held it at 3200 K for 4.5 ps, cooled it to 1400 K in 9 ps and then to 100 K, and relaxed it. r²SCAN at 500 eV (PAW, Γ point, dipole correction) then relaxed it for up to 12 steps, towards 0.12 eV/Å. Atoms tagged 0 stayed where the potentials put them, and those tagged 2 moved as one body. The undoped stacks' and crystalline oxides' values were calculated beforehand in the DFT code, with the same PAW files. A threshold shift is the vacuum step of a blank, which is the same stack with a layer of HfO₂, less this stack's.", "check_against_measurements": "This method missed its check: for six elements, differences between mean shifts were 0.32 V off, where 0.25 was allowed and predicting no change gives 0.44. That supports a large change's direction, and not its size. The other quantities are unchecked. No measured shift was compared for Cs.", "limits": "There is no silicon channel, gate metal or fixed charge, and the layer was put at the interface by hand. The potentials have no explicit long-range electrostatics. PET-MAD's energies favour large dipoles more than r²SCAN's do, so it probably exaggerates differences between layers. The slab's free faces can set its gap. The melt's height is fixed by an assumed volume for each oxide, which the added thickness mostly repeats.", "note": "This is one small glass. Its step scatters from glass to glass by 0.6 to 1.2 V, depending on the layer, so only the mean of many is a prediction. A state's shares are as the DFT code divides it among the atoms, and another division would give other shares.", "zero_of_the_shifts": "The blank only adds HfO₂ to HfO₂, which should shift nothing, yet its vacuum step lies 0.26 ± 0.05 V from that of the stack with no layer, for an unknown cause. So the zero of these shifts is unsure by about that much, and those from the blank were mostly more negative than the measured ones.", "threshold_shift_of_all_cells_V": {"mean": -2.41, "standard_error": 0.131, "cells": 118, "mean_from_the_stack_with_no_layer": -2.133}, "r2SCAN": {"vacuum_step_hafnia_less_silica_eV": -0.105, "slab_gap_eV": 3.063, "highest_filled_state_shares": {"O": 0.93, "Si": 0.02, "Hf": 0.02, "Cs": 0.04}, "lowest_empty_state_shares": {"O": 0.54, "Si": 0.32, "Hf": 0.0, "Cs": 0.14}, "threshold_shift_V": -1.466, "largest_force_left_eV_per_angstrom": 0.33, "dopants": {"Cs": {"effective_coordination_number": 4.4, "oxygen_bond_angstrom": 2.971, "share_of_its_oxygens_on_Si": 0.5, "share_of_its_oxygens_on_Hf": 0.58}}, "Si_O_Si_bridges": 45, "oxygens_on_one_Si": 6, "O_O_bonds": 0}, "structure_from_the_learned_potentials": {"cell_angstrom": [10.5, 10.5, 30.0], "elements": "O Si Si O O Si Si O O Si O O O O O O Si Si O O O O O Si O O O O O Si O O Si Si Si O O O O O Si O Si O O Si O Si O O O O O O Si Si Si O Si O Si O O O O O Si Si Si O O O O O O O Hf O O Hf Hf O Hf O Hf O O Hf O O O Hf O O Hf O Hf O O Hf O O O O Hf O O O Hf Hf O O O Hf O Hf O Hf O O O Hf O Hf O Hf O O O Hf O O Hf O O Hf O Hf O O O Hf O O Cs Cs Cs O O Cs O Cs O Cs Cs Cs", "tags": "011101101001001000001100111100000101100011010011010001100011010011011000122121121211212112122221111211222212211222212111211221121211122122112122111111111111", "positions_angstrom": [[3.617, 1.126, 7.14], [0.636, 0.632, 11.372], [8.16, 0.564, 11.563], [8.18, 0.942, 10.0], [2.63, 7.328, 5.313], [7.038, 5.663, 11.297], [3.277, 1.562, 11.205], [6.095, 4.151, 5.55], [7.39, 6.845, 12.358], [1.507, 3.139, 5.936], [9.418, 0.23, 5.767], [2.057, 8.472, 9.697], [2.141, 4.634, 5.697], [0.182, 6.115, 5.759], [6.109, 2.809, 9.902], [10.441, 2.784, 5.604], [6.279, 2.517, 5.74], [1.749, 6.162, 6.089], [7.219, 9.412, 6.619], [8.988, 1.961, 7.69], [3.771, 0.026, 11.159], [9.708, 0.794, 12.17], [2.459, 2.173, 5.039], [8.832, 9.543, 6.72], [6.442, 4.29, 12.035], [4.198, 8.178, 10.944], [1.454, 9.716, 11.662], [9.422, 8.102, 13.439], [9.32, 8.074, 6.324], [2.61, 7.685, 8.409], [4.846, 8.746, 6.08], [6.202, 2.205, 7.339], [6.778, 5.261, 6.541], [9.122, 4.844, 17.216], [9.443, 6.507, 6.695], [0.243, 0.95, 9.808], [7.054, 1.65, 12.161], [1.699, 2.822, 7.531], [9.465, 6.393, 8.327], [7.808, 2.2, 5.289], [8.57, 8.044, 12.126], [5.826, 6.244, 10.389], [3.26, 8.761, 5.856], [0.458, 5.666, 10.567], [5.09, 1.649, 5.024], [9.194, 1.832, 6.065], [2.898, 1.862, 9.69], [2.859, 9.193, 10.896], [9.324, 9.931, 8.218], [8.333, 5.256, 10.451], [3.969, 6.852, 8.722], [2.619, 8.9, 7.334], [6.53, 4.688, 8.04], [9.215, 4.436, 18.848], [6.062, 2.795, 11.504], [3.077, 2.262, 8.167], [6.088, 8.315, 6.986], [6.265, 6.781, 6.496], [9.633, 6.237, 9.968], [1.802, 1.702, 11.936], [3.602, 1.123, 5.509], [4.467, 2.447, 11.884], [8.343, 5.433, 6.196], [1.749, 6.509, 7.697], [7.757, 9.542, 11.918], [9.196, 7.704, 10.66], [5.746, 3.326, 8.418], [9.355, 0.887, 8.89], [5.087, 7.482, 9.7], [5.972, 8.356, 8.619], [3.092, 10.142, 5.006], [4.138, 3.494, 8.267], [1.308, 0.888, 19.299], [0.28, 7.922, 22.97], [0.329, 9.674, 24.925], [6.776, 0.851, 19.233], [1.695, 9.672, 23.45], [6.875, 7.865, 19.306], [6.384, 9.655, 21.286], [6.944, 2.665, 23.469], [0.253, 7.927, 20.876], [5.533, 0.92, 22.98], [2.624, 9.689, 19.049], [4.245, 6.147, 21.095], [9.536, 4.416, 24.561], [0.143, 4.97, 16.63], [8.388, 9.669, 24.99], [10.434, 4.272, 20.66], [1.462, 2.65, 21.302], [8.055, 4.415, 23.182], [2.619, 4.325, 15.067], [6.944, 6.166, 23.468], [3.131, 9.67, 24.984], [8.39, 6.169, 24.99], [1.695, 2.671, 23.447], [1.452, 9.628, 21.351], [2.77, 6.17, 19.643], [1.38, 4.435, 19.344], [6.435, 4.726, 19.189], [6.947, 9.667, 23.464], [9.454, 9.658, 20.478], [4.218, 2.653, 21.078], [5.574, 2.665, 24.941], [5.528, 4.415, 22.982], [1.694, 6.172, 23.45], [2.81, 7.922, 23.166], [6.687, 2.734, 21.373], [8.058, 7.917, 23.177], [9.534, 7.918, 24.56], [5.336, 4.374, 20.841], [3.846, 4.371, 19.382], [5.53, 7.911, 22.982], [8.388, 2.665, 24.994], [9.536, 0.919, 24.559], [5.575, 6.164, 24.941], [7.815, 9.699, 19.273], [0.278, 4.42, 22.969], [5.579, 1.113, 20.834], [2.677, 9.71, 17.192], [6.776, 6.169, 21.33], [0.331, 2.671, 24.926], [2.754, 2.59, 19.624], [3.976, 8.173, 19.604], [4.277, 4.419, 24.562], [5.573, 9.668, 24.931], [2.083, 4.515, 16.871], [1.481, 6.257, 21.317], [2.812, 0.92, 23.164], [9.529, 2.482, 20.599], [4.277, 7.918, 24.562], [2.861, 6.172, 17.61], [9.481, 6.268, 20.663], [0.142, 0.898, 20.897], [2.808, 4.424, 23.166], [0.33, 6.169, 24.927], [5.49, 7.773, 20.883], [0.283, 0.925, 22.968], [4.278, 0.918, 24.561], [1.341, 7.913, 19.241], [8.578, 9.713, 17.561], [8.061, 0.918, 23.174], [7.872, 6.008, 19.419], [3.132, 2.67, 24.977], [3.131, 6.172, 24.982], [2.838, 5.229, 11.84], [0.431, 7.983, 16.324], [7.64, 9.701, 15.007], [3.936, 0.704, 19.595], [8.321, 3.836, 16.291], [5.31, 7.062, 16.757], [8.388, 6.309, 17.439], [5.884, 2.772, 17.222], [2.614, 2.716, 17.577], [10.062, 1.634, 17.153], [9.834, 4.83, 13.665], [2.941, 1.264, 15.138]]}, "structure_after_r2SCAN": {"cell_angstrom": [10.5, 10.5, 30.0], "elements": "O Si Si O O Si Si O O Si O O O O O O Si Si O O O O O Si O O O O O Si O O Si Si Si O O O O O Si O Si O O Si O Si O O O O O O Si Si Si O Si O Si O O O O O Si Si Si O O O O O O O Hf O O Hf Hf O Hf O Hf O O Hf O O O Hf O O Hf O Hf O O Hf O O O O Hf O O O Hf Hf O O O Hf O Hf O Hf O O O Hf O Hf O Hf O O O Hf O O Hf O O Hf O Hf O O O Hf O O Cs Cs Cs O O Cs O Cs O Cs Cs Cs", "tags": "011101101001001000001100111100000101100011010011010001100011010011011000122121121211212112122221111211222212211222212111211221121211122122112122111111111111", "positions_angstrom": [[3.617, 1.126, 7.14], [0.635, 0.681, 11.348], [8.161, 0.618, 11.574], [8.178, 0.962, 9.999], [2.63, 7.328, 5.313], [7.046, 5.715, 11.3], [3.288, 1.594, 11.213], [6.095, 4.151, 5.55], [7.381, 6.927, 12.33], [1.507, 3.139, 5.936], [9.418, 0.23, 5.767], [2.087, 8.512, 9.686], [2.141, 4.634, 5.697], [0.182, 6.115, 5.759], [6.118, 2.842, 9.902], [10.441, 2.784, 5.604], [6.279, 2.517, 5.74], [1.749, 6.162, 6.089], [7.219, 9.412, 6.619], [8.988, 1.961, 7.69], [3.788, 0.057, 11.268], [9.715, 0.852, 12.146], [2.459, 2.173, 5.039], [8.832, 9.543, 6.72], [6.448, 4.346, 12.035], [4.212, 8.227, 10.928], [1.451, 9.768, 11.627], [9.483, 8.144, 13.329], [9.32, 8.074, 6.324], [2.61, 7.685, 8.409], [4.846, 8.746, 6.08], [6.202, 2.205, 7.339], [6.778, 5.261, 6.541], [8.503, 5.505, 17.071], [9.443, 6.507, 6.695], [0.248, 0.976, 9.778], [7.051, 1.709, 12.149], [1.699, 2.822, 7.531], [9.465, 6.393, 8.327], [7.808, 2.2, 5.289], [8.575, 8.116, 12.063], [5.828, 6.26, 10.38], [3.26, 8.761, 5.856], [0.484, 5.782, 10.546], [5.09, 1.649, 5.024], [9.194, 1.832, 6.065], [2.954, 1.76, 9.661], [2.872, 9.25, 10.89], [9.324, 9.931, 8.218], [8.347, 5.308, 10.462], [3.969, 6.852, 8.722], [2.619, 8.9, 7.334], [6.53, 4.688, 8.04], [8.526, 5.145, 18.701], [6.063, 2.854, 11.504], [3.077, 2.262, 8.167], [6.088, 8.315, 6.986], [6.265, 6.781, 6.496], [9.632, 6.291, 9.964], [1.794, 1.769, 11.892], [3.602, 1.123, 5.509], [4.458, 2.529, 11.866], [8.343, 5.433, 6.196], [1.749, 6.509, 7.697], [7.748, 9.595, 11.904], [9.146, 7.768, 10.58], [5.746, 3.326, 8.418], [9.351, 0.89, 8.895], [5.08, 7.493, 9.705], [5.972, 8.356, 8.619], [3.092, 10.142, 5.006], [4.138, 3.494, 8.267], [0.539, 1.638, 19.144], [-0.439, 8.644, 22.805], [-0.39, 10.396, 24.76], [6.008, 1.544, 19.03], [0.976, 10.394, 23.285], [6.115, 8.562, 19.088], [5.696, 10.364, 21.11], [6.224, 3.387, 23.304], [-0.515, 8.645, 20.723], [4.813, 1.642, 22.815], [1.828, 10.431, 19.06], [3.537, 6.866, 20.943], [8.816, 5.138, 24.396], [-0.457, 5.65, 16.538], [7.668, 10.392, 24.826], [9.737, 5.017, 20.502], [0.735, 3.377, 21.144], [7.336, 5.137, 23.017], [1.953, 4.911, 14.999], [6.224, 6.888, 23.303], [2.411, 10.392, 24.82], [7.67, 6.891, 24.825], [0.975, 3.393, 23.283], [0.727, 10.354, 21.16], [2.061, 6.898, 19.524], [0.682, 5.147, 19.165], [5.752, 5.4, 19.03], [6.228, 10.389, 23.299], [8.727, 10.385, 20.252], [3.514, 3.378, 20.929], [4.854, 3.387, 24.776], [4.809, 5.137, 22.817], [0.974, 6.894, 23.285], [2.09, 8.644, 23.001], [5.973, 3.444, 21.201], [7.339, 8.639, 23.012], [8.814, 8.64, 24.395], [4.635, 5.088, 20.677], [3.126, 5.089, 19.232], [4.81, 8.633, 22.817], [7.669, 3.387, 24.829], [8.817, 1.641, 24.394], [4.855, 6.886, 24.776], [7.053, 10.399, 19.066], [-0.441, 5.143, 22.804], [4.873, 1.826, 20.685], [2.022, 10.398, 17.176], [6.07, 6.895, 21.144], [-0.388, 3.393, 24.761], [2.045, 3.29, 19.511], [3.221, 8.919, 19.523], [3.558, 5.141, 24.398], [4.854, 10.39, 24.766], [1.464, 5.172, 16.83], [0.738, 6.961, 21.152], [2.093, 1.642, 22.999], [8.792, 3.247, 20.501], [3.558, 8.64, 24.398], [2.188, 6.904, 17.473], [8.743, 7.008, 20.469], [-0.631, 1.652, 20.744], [2.089, 5.146, 23.002], [-0.39, 6.891, 24.762], [4.786, 8.489, 20.733], [-0.436, 1.647, 22.804], [3.559, 1.64, 24.396], [0.604, 8.615, 19.108], [7.742, 10.286, 17.321], [7.341, 1.64, 23.009], [7.144, 6.717, 19.208], [2.412, 3.393, 24.812], [2.412, 6.894, 24.817], [2.69, 5.432, 12.191], [0.013, 8.605, 16.195], [7.136, 8.785, 15.039], [3.173, 1.387, 19.554], [7.766, 4.47, 16.127], [4.111, 8.582, 16.712], [7.742, 6.974, 17.228], [5.275, 3.552, 16.991], [1.972, 3.35, 17.468], [9.34, 2.137, 16.832], [9.659, 5.07, 13.69], [2.411, 1.872, 15.178]]}, "run_times": ["melt and quench of 2 cells with the learned potential PET-MAD, 64 runs (156 atoms): 2,062 to 5,764 s each on 4 vCPUs (AMD EPYC, Intel Xeon).", "r²SCAN relaxation, 125 runs (156 atoms): 145 to 1,074 s each on 16 vCPUs (AMD EPYC, Intel Xeon).", "HSE06 single point, 4 runs (156 atoms): 440 to 993 s each on 16 vCPUs (AMD EPYC, Intel Xeon)."]}